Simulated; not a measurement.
{"material": "amorphous Ga₄₀Sn₄₀In₂₀ oxide", "nominal_atomic_percent": {"Ga": 14.81, "In": 7.41, "O": 62.96, "Sn": 14.81}, "how_its_cells_were_made": "The learned potential PET-MAD-S 1.6 cooled 6 melts of about 99 atoms (starting temperature 3200 to 4300 K) at 71 to 94 K/ps, with its pressure corrected to DFT's, to 45% of their starting temperature, and then to 300 K in a few ps. VASP, in r²SCAN+rVV10 without spin, then relaxed each glass's atoms and volume at 0 K. Springs kept the hot anions from pairing. So fast a quench leaves more disorder than a real glass has, and the composition may really crystallise or unmix.", "cells": 6, "density": {"method": "The volume that VASP's r²SCAN+rVV10 gave after the learned potential's quench.", "known_error": "It was 4% from the measured density (root mean square) in 45 oxide glasses and dense films.", "g_per_cm3": 6.23}, "thermal_conductivity": {"method": "Calculated by the harmonic theory of Allen and Feldman, in r²SCAN+rVV10 without spin, by our plane-wave PAW DFT code. That relaxed each cell's atoms again at its volume, to 0.003 eV/Å, and found its force constants by perturbation theory, at 500 eV and Γ. They were interpolated to 4×4×4 wavevectors, with the long-ranged forces of the Born charges. A mode's diffusivity sums its couplings to the others by the heat flux, and we gave that sum's delta function a Gaussian's standard deviation of 1.1 meV, which is four spacings of the lower half of the modes. The modes have Bose–Einstein statistics, and the structure is frozen at every temperature. Anharmonicity, the long free paths of sound waves, any electrons' heat and a film's interfaces are left out.", "known_error": "It usually reads low, and it failed its check on films. For about 55 bulk oxide glasses at room temperature, it gave a median 0.8 of the measured value, and 0.65 to 1.1 for eight in ten. About a quarter of those were measured as diffusivities, which we multiplied by our own heat capacities. For 19 oxide and nitride films the median was 0.8 too, but that range was 0.5 to 1.6, and it predicted the changes between one laboratory's films no better than assuming none. In–Zn and In–Ga–Zn oxides read 0.45 to 0.75, and no oxide of Hf or Zr could be checked. Other temperatures are nearly unchecked, and the cold values can be much lower still, as Si₃N₄'s was at 100 K.", "numerical_tests": "In tests on three to fourteen oxide cells each, other k-points, a higher cutoff or HSE06 moved the value at 300 K by under 2%. Twice the atoms moved Al₂O₃'s by 2%, and SiO₂'s by −1 ± 8%. VASP's force constants, with our own sum, agreed within 3% in two cells.", "cautions": ["Some of these results are doubtful; see the notes after them."], "at_300_k_w_per_m_k": 0.84, "its_standard_error_over_the_cells": 0.02, "by_cell_at_300_k_w_per_m_k": {"1": 0.845, "2": 0.766, "3": 0.799, "4": 0.869, "5": 0.876, "6": 0.882}, "thermal_diffusivity_at_300_k_mm2_per_s": 0.332, "by_temperature_w_per_m_k": {"100 K": 0.454, "150 K": 0.608, "200 K": 0.714, "250 K": 0.788, "300 K": 0.84, "400 K": 0.904, "500 K": 0.939, "600 K": 0.96}, "notes_on_the_results": {"cautions": ["In cell 5, halving or doubling the Gaussian changes the value at 100 K by 10%."]}}, "minimum_thermal_conductivity": {"method": "Cahill and Pohl's formula, for comparison, with the speeds of sound from Voigt's averages of VASP's r²SCAN+rVV10 elastic constants. For those a learned potential proposed how the ions follow a strain.", "known_error": "For about 75 oxides and nitrides, the value at 300 K was a median 1.0 times the measured one, and 0.7 to 1.6 for eight in ten. Such cells' Young's moduli average about a fifth under the measured ones, so the speeds are probably a tenth low.", "longitudinal_and_transverse_speeds_km_per_s": [5.32, 2.78], "at_300_k_w_per_m_k": 1.0, "at_high_temperature_w_per_m_k": 1.1}, "thermodynamics": {"method": "Our harmonic sums over the same r²SCAN+rVV10 modes of our DFT code, at constant volume.", "known_error": "They weren't checked against measurements. They leave out anharmonicity, expansion, the glass transition and the configurational entropy.", "heat_capacity_j_per_g_k": {"100 K": 0.17, "150 K": 0.254, "200 K": 0.319, "250 K": 0.369, "300 K": 0.405, "400 K": 0.452, "500 K": 0.479, "600 K": 0.495}, "vibrational_entropy_at_300_k_j_per_k_and_mole_of_atoms": 19.9, "zero_point_energy_mev_per_atom": 68.1}, "vibrations": {"method": "Our sums over the same harmonic r²SCAN+rVV10 modes and Allen–Feldman diffusivities of our DFT code, with the cells pooled. A participation ratio is 1 where all atoms share a mode's energy equally.", "known_error": "They weren't checked against measurements. In four cells of various glasses, VASP's wavenumbers agreed within about 5 cm⁻¹ (root mean square). So small a cell describes the lowest band poorly, and overstates a localised mode's participation ratio.", "columns": ["per cent of the modes", "their mean diffusivity in mm²/s", "per cent of the conductivity at 300 K", "their mean participation ratio at Γ", "per cent of the infrared intensity at Γ, by the Born charges of every cell"], "by_wavenumber_per_cm": {"0 to 50": [1.4, 0.963, 5.5, 0.15, 0.2], "50 to 100": [7.1, 0.523, 14.6, 0.26, 0.9], "100 to 150": [10.2, 0.45, 17.7, 0.32, 1.8], "150 to 200": [9.8, 0.407, 15.0, 0.38, 3.9], "200 to 250": [9.5, 0.344, 11.9, 0.41, 7.2], "250 to 300": [8.0, 0.275, 7.6, 0.4, 7.0], "300 to 350": [6.9, 0.222, 5.0, 0.35, 8.3], "350 to 400": [5.5, 0.203, 3.4, 0.28, 8.8], "400 to 450": [5.4, 0.22, 3.4, 0.26, 10.9], "450 to 500": [5.8, 0.248, 3.8, 0.26, 12.4], "500 to 550": [6.0, 0.255, 3.7, 0.25, 12.5], "550 to 600": [5.9, 0.241, 3.1, 0.24, 8.6], "600 to 650": [5.3, 0.229, 2.4, 0.23, 6.8], "650 to 700": [5.0, 0.187, 1.7, 0.19, 4.8], "700 to 750": [4.5, 0.125, 0.9, 0.12, 3.3], "750 to 800": [2.3, 0.063, 0.2, 0.07, 1.5], "800 to 850": [1.2, 0.027, 0.0, 0.03, 1.1], "850 to 900": [0.1, 0.004, 0.0, 0.02, 0.1]}}, "dielectric_response": {"method": "Perturbation theory in r²SCAN+rVV10 by our DFT code, on a shifted 2×2×2 mesh, with the ions' part from the harmonic modes at Γ. One soft mode can dominate that part in a cell, so these are medians over every cell.", "known_error": "These weren't themselves checked against measurements. In 356 oxide cells both constants were a median 2% above those of a method in VASP, whose static constant erred by about 25% against measured oxides. That one was 1.6 to 1.8 times too high for five of nine films with much La or Zr, and only 0.4 to 0.6 of the four highest measured constants, those of Nb₂O₅, SrTa₂O₆, LaLuO₃ and a bismuth borate.", "electronic_dielectric_constant": 4.13, "static_dielectric_constant": 13.7, "mean_born_charges_e": {"Ga": 3.05, "In": 3.34, "O": -2.07, "Sn": 4.08}}, "run_times": ["r²SCAN+rVV10 relaxation, perturbation theory with a field and Allen–Feldman sums in our DFT code, 6 runs (97 to 100 atoms): 515 to 698 s each on 16 vCPUs (AMD EPYC)."]}